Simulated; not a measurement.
{"formula": "C13H11Cl2NO4", "space_group": "P-1", "property": "electric field gradients and quadrupole couplings", "method": {"name": "r²SCAN+rVV10", "program": "dft", "known_error": "In our tests on 74 crystals, 83 quadrupole couplings of various elements lay typically 10% from the measured ones, and within 25% four times in five, though small ones can be far off."}, "notes": ["The gradients are for atoms at rest. Vzz is the tensor's principal value of largest size. A coupling is the size of eQVzz/h, for the isotope's tabulated quadrupole moment Q (Stone, IAEA, INDC(NDS)-0833, 2021). A site's number counts its element's sites in the structure's order.", "Our tests had no ²H, and no ¹⁴N in a molecule. Where water or a CH₃, NH₃ or NH₄ group turns, a measured coupling is an average, and can be far smaller."], "caution": "Some of these results are doubtful; see the notes after them.", "structure": {"cell": {"a": 4.965, "b": 11.137, "c": 11.502, "alpha": 96.21, "beta": 92.48, "gamma": 91.08}, "sites": [["C", "2i", 0.0064, 0.1596, 0.2385], ["C", "2i", 0.0352, 0.285, 0.2833], ["C", "2i", 0.0463, 0.3316, 0.8651], ["C", "2i", 0.1684, 0.1107, 0.1543], ["C", "2i", 0.2041, 0.3185, 0.7578], ["C", "2i", 0.2575, 0.3624, 0.235], ["C", "2i", 0.2535, 0.8721, 0.3852], ["C", "2i", 0.2782, 0.3838, 0.5731], ["C", "2i", 0.3764, 0.186, 0.1007], ["C", "2i", 0.4038, 0.2342, 0.7398], ["C", "2i", 0.4131, 0.3073, 0.1468], ["C", "2i", 0.4622, 0.7783, 0.3645], ["C", "2i", 0.4707, 0.2985, 0.5505], ["H", "2i", 0.0017, 0.5451, 0.3131], ["H", "2i", 0.0322, 0.7564, 0.1165], ["H", "2i", 0.0987, 0.8434, 0.4415], ["H", "2i", 0.121, 0.6077, 0.1433], ["H", "2i", 0.1608, 0.8946, 0.3031], ["H", "2i", 0.1776, 0.3664, 0.9403], ["H", "2i", 0.2203, 0.4477, 0.5126], ["H", "2i", 0.2924, 0.9789, 0.0547], ["H", "2i", 0.3456, 0.9556, 0.4301], ["H", "2i", 0.426, 0.7064, 0.5309], ["H", "2i", 0.4507, 0.1777, 0.8087], ["O", "2i", 0.1033, 0.6656, 0.6409], ["O", "2i", 0.1543, 0.9961, 0.1137], ["O", "2i", 0.2806, 0.4699, 0.278], ["O", "2i", 0.4996, 0.1336, 0.0187], ["N", "2i", 0.1487, 0.3906, 0.6735], ["Cl", "2i", 0.2374, 0.9271, 0.7045], ["Cl", "2i", 0.3437, 0.6076, 0.9121]], "relaxed_in": "r²SCAN+rVV10", "starting_structure": "a measured one from the Crystallography Open Database"}, "values": {"sites": {"C1": {"Vzz_1e21_V_per_m2": 3.84, "asymmetry": 0.14}, "C2": {"Vzz_1e21_V_per_m2": 4.15, "asymmetry": 0.1}, "C3": {"Vzz_1e21_V_per_m2": 1.26, "asymmetry": 0.37}, "C4": {"Vzz_1e21_V_per_m2": -3.37, "asymmetry": 0.55}, "C5": {"Vzz_1e21_V_per_m2": -3.32, "asymmetry": 0.91}, "C6": {"Vzz_1e21_V_per_m2": 3.36, "asymmetry": 0.42}, "C7": {"Vzz_1e21_V_per_m2": 0.86, "asymmetry": 0.88}, "C8": {"Vzz_1e21_V_per_m2": -3.4, "asymmetry": 0.81}, "C9": {"Vzz_1e21_V_per_m2": 3.12, "asymmetry": 0.53}, "C10": {"Vzz_1e21_V_per_m2": 2.56, "asymmetry": 0.13}, "C11": {"Vzz_1e21_V_per_m2": 4.08, "asymmetry": 0.06}, "C12": {"Vzz_1e21_V_per_m2": 4.29, "asymmetry": 0.14}, "C13": {"Vzz_1e21_V_per_m2": 2.85, "asymmetry": 0.24}, "H1": {"Vzz_1e21_V_per_m2": 2.16, "asymmetry": 0.19, "isotope": "2H", "quadrupole_coupling_size_MHz": 0.149, "highest_NQR_line_MHz": 0.119}, "H2": {"Vzz_1e21_V_per_m2": 2.75, "asymmetry": 0.03, "isotope": "2H", "quadrupole_coupling_size_MHz": 0.19, "highest_NQR_line_MHz": 0.144}, "H3": {"Vzz_1e21_V_per_m2": 2.79, "asymmetry": 0.04, "isotope": "2H", "quadrupole_coupling_size_MHz": 0.193, "highest_NQR_line_MHz": 0.146}, "H4": {"Vzz_1e21_V_per_m2": 2.73, "asymmetry": 0.05, "isotope": "2H", "quadrupole_coupling_size_MHz": 0.188, "highest_NQR_line_MHz": 0.144}, "H5": {"Vzz_1e21_V_per_m2": 2.77, "asymmetry": 0.03, "isotope": "2H", "quadrupole_coupling_size_MHz": 0.192, "highest_NQR_line_MHz": 0.145}, "H6": {"Vzz_1e21_V_per_m2": 2.75, "asymmetry": 0.03, "isotope": "2H", "quadrupole_coupling_size_MHz": 0.19, "highest_NQR_line_MHz": 0.144}, "H7": {"Vzz_1e21_V_per_m2": 2.81, "asymmetry": 0.08, "isotope": "2H", "quadrupole_coupling_size_MHz": 0.194, "highest_NQR_line_MHz": 0.15}, "H8": {"Vzz_1e21_V_per_m2": 3.07, "asymmetry": 0.1, "isotope": "2H", "quadrupole_coupling_size_MHz": 0.212, "highest_NQR_line_MHz": 0.164}, "H9": {"Vzz_1e21_V_per_m2": 2.79, "asymmetry": 0.03, "isotope": "2H", "quadrupole_coupling_size_MHz": 0.193, "highest_NQR_line_MHz": 0.146}, "H10": {"Vzz_1e21_V_per_m2": 2.68, "asymmetry": 0.07, "isotope": "2H", "quadrupole_coupling_size_MHz": 0.185, "highest_NQR_line_MHz": 0.142}, "H11": {"Vzz_1e21_V_per_m2": 2.77, "asymmetry": 0.08, "isotope": "2H", "quadrupole_coupling_size_MHz": 0.191, "highest_NQR_line_MHz": 0.147}, "O1": {"Vzz_1e21_V_per_m2": -17.2, "asymmetry": 0.19, "isotope": "17O", "quadrupole_coupling_size_MHz": 10.7, "highest_NQR_line_MHz": 3.18}, "O2": {"Vzz_1e21_V_per_m2": 13.3, "asymmetry": 0.35, "isotope": "17O", "quadrupole_coupling_size_MHz": 8.21, "highest_NQR_line_MHz": 2.4}, "O3": {"Vzz_1e21_V_per_m2": -14.8, "asymmetry": 0.26, "isotope": "17O", "quadrupole_coupling_size_MHz": 9.18, "highest_NQR_line_MHz": 2.72}, "O4": {"Vzz_1e21_V_per_m2": -15.3, "asymmetry": 0.26, "isotope": "17O", "quadrupole_coupling_size_MHz": 9.49, "highest_NQR_line_MHz": 2.81}, "N": {"Vzz_1e21_V_per_m2": 2.36, "asymmetry": 0.02, "isotope": "14N", "quadrupole_coupling_size_MHz": 1.17, "highest_NQR_line_MHz": 0.882}, "Cl1": {"Vzz_1e21_V_per_m2": 35.9, "asymmetry": 0.13, "Vzz_axis": "towards a neighbouring C", "isotope": "35Cl", "quadrupole_coupling_size_MHz": 71.0, "highest_NQR_line_MHz": 35.6}, "Cl2": {"Vzz_1e21_V_per_m2": 35.3, "asymmetry": 0.15, "Vzz_axis": "towards a neighbouring C", "isotope": "35Cl", "quadrupole_coupling_size_MHz": 69.8, "highest_NQR_line_MHz": 35.0}}}, "ground_state": {"method": "r²SCAN+rVV10", "program": "dft", "energy_above_hull_meV_per_atom": 276, "magnetic_order": "none"}, "notes_on_the_results": {"notes": ["By Löwdin's projections, Cl1's p orbital along the axis of Vzz holds 1.27 electrons, and the two across it 1.94 each on average; Cl2's p orbital along the axis of Vzz holds 1.28 electrons, and the two across it 1.94 each on average. These counts move charge from anions to cations, so they compare only between sites with like neighbours, and to about 0.03 electron. In our tests such counts followed large changes of a gradient, but not always those of about 10%.", "Where the asymmetry is near 1, Vzz's sign and axis say little.", "The remaining notes are on the crystal's structure and ground state.", "In our tests on crystals of molecules, so narrow a gap in r²SCAN+rVV10 was typically 25 to 40% narrower than HSE06's, which may itself be too narrow."]}, "run_times": {"this_property": ["r²SCAN+rVV10 single point with electric field gradients (62 atoms, 72 k-points): 26 s on 16 vCPUs (AMD EPYC).", "r²SCAN+rVV10 single point (62 atoms, 72 k-points): 51 s on 16 vCPUs (AMD EPYC).", "Together these used 21 vCPU-minutes."]}}